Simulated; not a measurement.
{"film": "amorphous In–Ga oxide (In:Ga = 2:1)", "defect": "one added H", "series": "Added H atoms in amorphous In–Ga oxide (In:Ga = 2:1), from site to site", "method": "Plane-wave PAW DFT in our DFT code, at the one k-point (¼, ¼, ¼) and at the film's own fixed lattice. r²SCAN found the structures, with the middle of a smooth cutoff at 330 eV in the searches and then at 540 eV. HSE06, DD-PBE0 and HISS are single points at those structures, at 510 eV. DD-PBE0 has 1/ε∞ = 0.259 of exact exchange, by the film's calculated ε∞, and HISS is a double range-separated hybrid. An even number of electrons was relaxed without spin, and then tested for a lower magnetic state in r²SCAN, but in the hybrids only at saddles with a narrow gap. \"HSE06, relaxed\" is no single point, but has each structure converged again in HSE06. At each charge DFT relaxed starting structures about the site, and for a full shell that stayed there a learned potential proposed more. The lowest form at the site was taken, which needn't be the lowest in the cell. Where hops were searched, it then settled, step by step, into any lower minimum that it reaches with its electrons kept, either over less than 0.2 eV or, if that minimum is no hop away, by a way no higher than its lowest hop. Values are for the settled form unless they say otherwise. H was searched throughout one sphere, of radius 3.5 Å about an O, so its forms lie at different places. At +1 it's a hydroxyl. At −1 it was searched as H⁻ on metal, and separately as a hydroxyl beside two electrons that metals trap within 4.2 Å of the H, and a level takes the lower of those in each method unless it says otherwise. That second search mostly began by drawing two metals together as the O between them made way. It had no learned potential, hops or settling, so how fast its form arises is unknown, and charge 0 wasn't started from it. A hop moves an O or H by over 1.5 Å to another site, or changes what an H is bonded to. It keeps any trapped electrons at every minimum and saddle on its way, and in r²SCAN has a barrier back of at least 0.15 eV. Its barrier is r²SCAN's highest saddle over the start, with no zero-point energy or correction for images. Where it has several, those within 0.1 eV of that one were tested too, and some lower ones, as where its prefactor is large. Its rate adds the waiting time over any of them that lengthens the wait by a quarter or more in some method. An untested one may still be the slowest. A rate is along that one way, and counts no time in any minimum but the start. A hop's end may fall further. A single hop may be undone, so these aren't the activation energies of diffusion. Climbing-image nudged elastic bands (NEBs) ran towards the likeliest neighbouring minima. A saddle was sought at each hump, and any that converged was relaxed down both sides, until saddles, or NEBs with no hump, joined the two ends, or a few rounds had run. The lowest hops found are given, with each sort of end in turn. Rates are from harmonic transition-state theory with quantum modes and no thermal expansion, times Skodje and Truhlar's tunnelling factor for a parabolic barrier. A prefactor is one saddle's rate divided by exp(−barrier/kT), so it includes the zero-point energy, which the barrier leaves out. Every method's rate has r²SCAN's prefactor, in which any other mode within 15 cm⁻¹ of zero counts as 15. The modes are the whole cell's, at the lower cutoff. Structures and charges are r²SCAN's. In, Ga and Zn count as bonded to O within 2.65, 2.35 and 2.5 Å, and to H within 2.45, 2.2 and 2.25. A bond to O is broken or made if it passes that by 0.15 Å on both sides. Coordinates are in Å from the O, the vacant site, the H or the middle of two H.", "film's_making": "The film is modelled by 8 cubic, periodic and stoichiometric cells of 180 atoms, with no surface and no hydrogen of their own. A learned potential cooled each from a melt, at 10 K/ps from 1,900 to 700 K, at no pressure. r²SCAN relaxed the cells to zero pressure, though a cube keeps a shear stress of about 1 GPa, and aged them: it put a vacancy (neutral, and +2) or a proton at each O, or a hydride beside each metal atom, relaxed, undid that and relaxed again, and kept any form that was over 0.04 eV lower with no O–O or metal–metal bond. A wider search can still find lower ones. A sputtered or ALD film isn't made so, and its structure may differ.", "known_errors": "At 34 sites r²SCAN's search was repeated with twice the effort and another seed. Of their 50 lowest barriers, 37 stayed within 0.05 eV. The rest moved by a median of 24%, and three several-fold, mostly as the defect began in another form. At the full cutoff and with opposite finite differences, 12 hops' r²SCAN prefactors moved by 0.08 of a decade (root mean square; 20%), but the harmonic approximation itself wasn't tested. Converged again in cells eight times as large, in r²SCAN at the lower cutoff, 61 barriers moved by 0.10 eV (root mean square; 12% of their mean), and most where the defect rearranges the film widely. Nine more had saddles whose filled level lay over r²SCAN's conduction edge or within 0.3 eV of it, and at least four of those ionised. Even with their electrons kept at the defect, the nine fell by 25% on average (17% in HSE06 at those structures), and two by over 75%. At the same structures, 31 r²SCAN barriers differed in VASP by 0.05 eV (root mean square; 6%). Against the RPA at the same structures, 36 barriers of defects with H were on average 12% lower in r²SCAN, and 7 to 8% in HSE06 and DD-PBE0, while HISS's scattered by 12%. For 24 of bare vacancies, the root mean square difference was 5% in HSE06 and DD-PBE0, 10% in r²SCAN and 14% in HISS. ", "lab_check": "We found no measurement of single hops in a film, or of H⁻'s, so only H⁺'s long-range diffusion was tested. For H⁺ in crystalline In₂O₃, HSE06's diffusivity at 450 °C was 6 times the measured one, within our bar of 30 times, but its activation energy was 44% (0.21 eV) too high, which misses our bar of 25%. In amorphous InGaZnO₄, HSE06's diffusivity (a geometric mean of eight cells) was off from four measured ones by a factor of 12 (from the logarithms' root mean square), within the bar of 30, being about 12 times too low at 100 °C and 19 times too high at 400. Its activation energy was 54% (0.44 eV) over the slope through those four, which misses the bar of 25%, and the other methods' were 46 to 68% over. The search was widened after the first comparison, in which HSE06 had a factor of 14 and 61%. The four are from one study, by way of a later paper's figure, of films rich in H whose ratio we took to be 1:1:1, and don't lie on one line: deuterium's slope up to 200 °C is 0.89 eV, and H's from 300 °C is 1.29. In crystalline ZnO, where we set no bar as measured slopes disagree, HSE06's diffusivity at 300 °C was about 85 times two measured ones, which traps may lower. Models of films' anneals and transistors' drift that were built on like calculations have missed their tests against measurements.", "cell": {"atoms": "In48 Ga24 O108", "side_Å": 13.2, "film's_density_g/cm³": 6.44}, "site": "cell 5, site 160, an O that was chosen at random, apart from its cell's others", "charges": [{"charge": "+1", "start": {"hydrogen_is": "a hydroxyl", "hydrogen": [{"nearest_O_Å": 0.983, "next_O_Å": 1.82, "between_those_O_Å": 2.77, "nearest_O's_metals": "Ga at 1.93 Å (5 O), In at 2.21 Å (6 O), Ga at 2.34 Å (5 O)", "Bader_charge_e": 0.61}]}, "search": "14 relaxations at neighbouring places, 76 NEBs and 92 saddles", "hops": [{"hop": "the proton moves to another O", "saddles_on_the_way": 2, "H_moves_Å": [2.33], "film's_change": {"furthest_move": "O by 1.01 Å", "move_over_0.5_Å": "2 O and 1 In", "bonds_broken": "1 Ga–O", "bonds_made": "2 In–O and 1 Ga–O"}, "saddle": {"its_unstable_mode_moves_most": "H", "hydrogen": [{"nearest_O_Å": 1.216, "next_O_Å": 1.25, "between_those_O_Å": 2.43, "nearest_O's_metals": "Ga at 1.83 Å (4 O), Ga at 2.11 Å (5 O), In at 2.42 Å (6 O)", "Bader_charge_e": 0.6}], "atoms_within_3.5_Å_of_the_moving_H_xyz": "H 0.00 0.00 0.00; O -0.09 -1.21 -0.09; O -0.29 1.21 -0.09; In -1.33 0.10 -1.70; Ga 0.37 -1.52 1.65; O -0.47 0.17 2.39; Ga 1.20 2.27 0.09; O 2.48 1.00 -0.35; O -2.83 0.27 -0.16; In -1.96 1.55 1.38; O 2.20 -1.72 1.56; Ga -0.36 -2.99 -1.19; O -1.10 -1.80 -2.48; O -0.07 1.38 -3.02", "imaginary_wavenumber_cm⁻¹": 1004}, "end": {"hydrogen_is": "a hydroxyl", "hydrogen": [{"nearest_O_Å": 0.995, "next_O_Å": 1.63, "between_those_O_Å": 2.61, "nearest_O's_metals": "Ga at 1.85 Å (4 O), In at 2.25 Å (6 O)", "Bader_charge_e": 0.6}]}, "end_over_the_start_eV": {"r²SCAN": 0.28, "HSE06": 0.26, "DD-PBE0": 0.26, "HISS": 0.3, "HSE06, relaxed": 0.24}, "barrier_eV": {"r²SCAN": 0.81, "HSE06": 0.8, "DD-PBE0": 0.8, "HISS": 0.83, "HSE06, relaxed": 0.8}, "barrier's_range_across_methods": {"eV": 0.04, "percent_of_their_mean": 5}, "zero-point_change_eV": -0.11, "rates": {"100 °C": {"prefactor_THz": 220.0, "log10_of_the_rate_per_second": {"r²SCAN": 3.4, "HSE06": 3.6, "DD-PBE0": 3.5, "HISS": 3.1, "HSE06, relaxed": 3.6}, "range_in_decades": 0.5, "H's_rate_over_D's": 5.1}, "250 °C": {"prefactor_THz": 62.0, "log10_of_the_rate_per_second": {"r²SCAN": 6.0, "HSE06": 6.1, "DD-PBE0": 6.0, "HISS": 5.8, "HSE06, relaxed": 6.1}, "range_in_decades": 0.4, "H's_rate_over_D's": 3.0}, "400 °C": {"prefactor_THz": 33.0, "log10_of_the_rate_per_second": {"r²SCAN": 7.5, "HSE06": 7.5, "DD-PBE0": 7.5, "HISS": 7.3, "HSE06, relaxed": 7.6}, "range_in_decades": 0.3, "H's_rate_over_D's": 2.4}}}, {"hop": "the proton moves to another O", "saddles_on_the_way": 3, "at_the_highest": "H turns on its O", "H_moves_Å": [3.13], "film's_change": {"furthest_move": "O by 1.03 Å", "move_over_0.5_Å": "3 O", "bonds_broken": "1 In–O and 1 Ga–O", "bonds_made": "1 In–O"}, "saddle": {"its_unstable_mode_moves_most": "H", "hydrogen": [{"nearest_O_Å": 0.964, "next_O_Å": 2.0, "between_those_O_Å": 2.85, "nearest_O's_metals": "Ga at 1.84 Å (4 O), In at 2.19 Å (6 O)", "Bader_charge_e": 0.55}], "atoms_within_3.5_Å_of_the_moving_H_xyz": "H 0.00 0.00 0.00; O -0.06 0.95 0.16; O -0.76 -1.82 0.35; Ga -0.54 -1.38 -1.42; Ga 0.52 0.88 1.91; O -1.24 0.15 -2.22; O 1.21 -1.46 -1.91; In -1.11 2.15 -1.35; O 2.27 0.48 1.67; O -0.22 -0.06 3.28; Ga -2.26 -1.85 1.58", "imaginary_wavenumber_cm⁻¹": 586}, "end": {"hydrogen_is": "a hydroxyl", "hydrogen": [{"nearest_O_Å": 0.995, "next_O_Å": 1.73, "between_those_O_Å": 2.61, "nearest_O's_metals": "In at 2.15 Å (6 O), In at 2.27 Å (6 O), In at 2.33 Å (6 O)", "Bader_charge_e": 0.61}]}, "end_over_the_start_eV": {"r²SCAN": 0.33, "HSE06": 0.3, "DD-PBE0": 0.3, "HISS": 0.29, "HSE06, relaxed": 0.31}, "barrier_eV": {"r²SCAN": 0.85, "HSE06": 0.87, "DD-PBE0": 0.87, "HISS": 0.87, "HSE06, relaxed": 0.87}, "barrier's_range_across_methods": {"eV": 0.02, "percent_of_their_mean": 3}, "zero-point_change_eV": 0.01, "rates": {"100 °C": {"prefactor_THz": 5.3, "log10_of_the_rate_per_second": {"r²SCAN": 1.3, "HSE06": 1.0, "DD-PBE0": 1.0, "HISS": 1.0, "HSE06, relaxed": 1.0}, "range_in_decades": 0.3, "H's_rate_over_D's": 1.5}, "250 °C": {"prefactor_THz": 5.7, "log10_of_the_rate_per_second": {"r²SCAN": 4.6, "HSE06": 4.4, "DD-PBE0": 4.4, "HISS": 4.4, "HSE06, relaxed": 4.4}, "range_in_decades": 0.2, "H's_rate_over_D's": 1.4}, "400 °C": {"prefactor_THz": 6.1, "log10_of_the_rate_per_second": {"r²SCAN": 6.4, "HSE06": 6.3, "DD-PBE0": 6.3, "HISS": 6.3, "HSE06, relaxed": 6.3}, "range_in_decades": 0.2, "H's_rate_over_D's": 1.4}}}, {"hop": "the proton moves to another O", "saddles_on_the_way": 2, "H_moves_Å": [1.76], "film's_change": {"furthest_move": "O by 0.96 Å", "move_over_0.5_Å": "2 O", "bonds_broken": "1 Ga–O", "bonds_made": "1 In–O"}, "saddle": {"its_unstable_mode_moves_most": "H", "hydrogen": [{"nearest_O_Å": 1.228, "next_O_Å": 1.28, "between_those_O_Å": 2.35, "nearest_O's_metals": "Ga at 1.97 Å (4 O), Ga at 2.06 Å (5 O), In at 2.20 Å (6 O)", "Bader_charge_e": 0.6}], "atoms_within_3.5_Å_of_the_moving_H_xyz": "H 0.00 0.00 0.00; O 0.69 -0.05 1.01; O -1.22 0.16 -0.34; Ga -1.18 0.25 1.51; Ga -1.81 -1.48 -1.38; O -0.17 -1.91 -2.14; In 2.27 1.48 1.03; O 1.02 2.66 -0.55; Ga 1.84 -1.65 1.60; O 1.71 0.44 -2.74; O -2.30 -2.41 0.15; O 0.31 -2.75 1.91; O 2.74 -2.06 -0.01; In -2.48 1.71 -1.63; O -1.92 1.87 2.19", "imaginary_wavenumber_cm⁻¹": 1304}, "end": {"hydrogen_is": "a hydroxyl", "hydrogen": [{"nearest_O_Å": 0.977, "next_O_Å": 2.22, "between_those_O_Å": 2.69, "nearest_O's_metals": "Ga at 2.00 Å (4 O), Ga at 2.17 Å (5 O), In at 2.26 Å (6 O)", "Bader_charge_e": 0.6}]}, "end_over_the_start_eV": {"r²SCAN": 0.38, "HSE06": 0.38, "DD-PBE0": 0.37, "HISS": 0.37, "HSE06, relaxed": 0.38}, "barrier_eV": {"r²SCAN": 0.86, "HSE06": 0.87, "DD-PBE0": 0.88, "HISS": 0.95, "HSE06, relaxed": 0.87}, "barrier's_range_across_methods": {"eV": 0.09, "percent_of_their_mean": 10}, "zero-point_change_eV": -0.11, "rates": {"100 °C": {"prefactor_THz": 350.0, "log10_of_the_rate_per_second": {"r²SCAN": 2.9, "HSE06": 2.8, "DD-PBE0": 2.6, "HISS": 1.7, "HSE06, relaxed": 2.8}, "range_in_decades": 1.2, "H's_rate_over_D's": 7.2}, "250 °C": {"prefactor_THz": 68.0, "log10_of_the_rate_per_second": {"r²SCAN": 5.5, "HSE06": 5.4, "DD-PBE0": 5.3, "HISS": 4.6, "HSE06, relaxed": 5.5}, "range_in_decades": 0.9, "H's_rate_over_D's": 3.4}, "400 °C": {"prefactor_THz": 33.0, "log10_of_the_rate_per_second": {"r²SCAN": 7.1, "HSE06": 7.0, "DD-PBE0": 6.9, "HISS": 6.4, "HSE06, relaxed": 7.0}, "range_in_decades": 0.7, "H's_rate_over_D's": 2.5}}}]}, {"charge": "−1", "start": {"hydrogen_is": "H on metal", "hydrogen": [{"nearest_O_Å": 2.452, "its_metals": "In at 1.89 Å (5 O), In at 2.29 Å (5 O)", "Bader_charge_e": -0.46}]}, "search": "43 relaxations at neighbouring places, 22 NEBs and 23 saddles", "ionising": "It can give electrons to the conduction band, as it becomes a hydroxyl. In r²SCAN the lowest such way found has its top 0.74 eV over the start. That is only an upper bound, and has no rate, since the band lies well over its true edge at this k-point.", "hops": [{"hop": "H moves among the metals", "saddles_on_the_way": 3, "H_moves_Å": [3.24], "film's_change": {"furthest_move": "O by 1.23 Å", "move_over_0.5_Å": "3 O and 1 In", "bonds_broken": "3 In–O", "bonds_made": "3 In–O"}, "saddle": {"its_unstable_mode_moves_most": "O", "hydrogen": [{"nearest_O_Å": 2.448, "its_metals": "Ga at 1.59 Å (4 O)", "Bader_charge_e": -0.41}], "moving_O's_metals": "Ga at 1.83 Å (4 O), Ga at 2.09 Å (4 O), Ga at 2.35 Å (6 O), In at 2.46 Å (6 O)", "atoms_within_3.5_Å_of_the_moving_O_xyz": "O 0.00 0.00 0.00; Ga -1.53 0.91 0.41; Ga 0.45 -1.05 -1.75; Ga 1.97 1.26 -0.19; In 1.01 -1.68 1.49; H -0.97 -1.75 -1.60; O 2.12 -0.23 -1.45; O 2.17 0.08 1.43; O -1.38 1.38 2.23; O -1.41 2.60 -0.49; O -3.09 0.10 0.13; O 1.23 2.61 1.24; In 0.88 1.27 2.76; O 1.26 2.54 -1.42; O 0.11 0.25 -3.18; In -0.55 2.08 -2.43; O 0.28 -0.73 3.31; O 2.27 -2.64 0.02", "imaginary_wavenumber_cm⁻¹": 45}, "end": {"hydrogen_is": "H on metal", "hydrogen": [{"nearest_O_Å": 2.351, "its_metals": "Ga at 1.75 Å (4 O), In at 1.92 Å (5 O)", "Bader_charge_e": -0.45}]}, "end_over_the_start_eV": {"r²SCAN": 0.09, "HSE06": 0.08, "DD-PBE0": 0.08, "HISS": 0.08, "HSE06, relaxed": 0.08}, "barrier_eV": {"r²SCAN": 0.31, "HSE06": 0.42, "DD-PBE0": 0.43, "HISS": 0.59, "HSE06, relaxed": 0.42}, "barrier's_range_across_methods": {"eV": 0.28, "percent_of_their_mean": 65}, "zero-point_change_eV": -0.01, "other_saddles_that_slow_it": [{"over_r²SCAN's_highest_eV": {"r²SCAN": -0.01, "HSE06": -0.01, "DD-PBE0": -0.01, "HISS": 0.01}, "imaginary_wavenumber_cm⁻¹": 68, "zero-point_change_eV": -0.02, "prefactor_THz": {"100 °C": 12.0, "250 °C": 12.0, "400 °C": 12.0}}, {"over_r²SCAN's_highest_eV": {"r²SCAN": -0.03, "HSE06": -0.09, "DD-PBE0": -0.09, "HISS": -0.14}, "imaginary_wavenumber_cm⁻¹": 120, "zero-point_change_eV": -0.03, "prefactor_THz": {"100 °C": 7.1, "250 °C": 6.0, "400 °C": 5.5}}], "rates": {"100 °C": {"prefactor_THz": 9.8, "log10_of_the_rate_per_second": {"r²SCAN": 8.6, "HSE06": 7.1, "DD-PBE0": 7.0, "HISS": 4.7, "HSE06, relaxed": 7.1}, "range_in_decades": 3.8, "H's_rate_over_D's": 0.9}, "250 °C": {"prefactor_THz": 11.0, "log10_of_the_rate_per_second": {"r²SCAN": 9.7, "HSE06": 8.7, "DD-PBE0": 8.6, "HISS": 7.0, "HSE06, relaxed": 8.7}, "range_in_decades": 2.7, "H's_rate_over_D's": 0.9}, "400 °C": {"prefactor_THz": 11.0, "log10_of_the_rate_per_second": {"r²SCAN": 10.3, "HSE06": 9.5, "DD-PBE0": 9.5, "HISS": 8.3, "HSE06, relaxed": 9.6}, "range_in_decades": 2.0, "H's_rate_over_D's": 1.0}}, "notes": ["Its rates, and H's over D's (in r²SCAN), count the other saddles given too, while the barrier and the prefactor beside them are those of r²SCAN's highest alone. A height over it is from single points at both saddles, as the search left them, with spin tested only at a narrow gap. Relaxed HSE06 takes HSE06's."]}, {"hop": "H moves among the metals", "saddles_on_the_way": 2, "H_moves_Å": [3.28], "film's_change": {"furthest_move": "O by 1.49 Å", "move_over_0.5_Å": "5 O", "bonds_broken": "2 In–O and 1 Ga–O", "bonds_made": "1 In–O"}, "saddle": {"its_unstable_mode_moves_most": "H", "hydrogen": [{"nearest_O_Å": 2.504, "its_metals": "In at 1.82 Å (4 O)", "Bader_charge_e": -0.41}], "atoms_within_3.5_Å_of_the_moving_H_xyz": "H 0.00 0.00 0.00; In 1.37 1.17 -0.26; Ga -1.50 0.20 -1.86; O -1.17 1.88 -1.18; O 2.17 -0.63 -1.11; O -1.01 -1.44 1.93; O 0.39 2.37 1.23; O -0.52 -1.31 -2.44; Ga -1.33 2.57 0.58; O -2.79 -0.66 -0.87; Ga 1.27 -0.88 -2.69; In 2.19 -2.17 0.43; In -1.13 0.32 3.03; O -2.46 1.50 1.63; O 0.67 -3.25 -0.56", "imaginary_wavenumber_cm⁻¹": 188}, "end": {"hydrogen_is": "H on metal", "hydrogen": [{"nearest_O_Å": 2.409, "its_metals": "Ga at 1.67 Å (4 O), In at 1.88 Å (4 O)", "Bader_charge_e": -0.49}]}, "end_over_the_start_eV": {"r²SCAN": -0.28, "HSE06": -0.22, "DD-PBE0": -0.21, "HISS": -0.14, "HSE06, relaxed": -0.22}, "barrier_eV": {"r²SCAN": 0.6, "HSE06": 0.64, "DD-PBE0": 0.64, "HISS": 0.74, "HSE06, relaxed": 0.64}, "barrier's_range_across_methods": {"eV": 0.14, "percent_of_their_mean": 22}, "zero-point_change_eV": -0.02, "rates": {"100 °C": {"prefactor_THz": 14.0, "log10_of_the_rate_per_second": {"r²SCAN": 5.1, "HSE06": 4.5, "DD-PBE0": 4.5, "HISS": 3.2, "HSE06, relaxed": 4.5}, "range_in_decades": 1.9, "H's_rate_over_D's": 1.0}, "250 °C": {"prefactor_THz": 14.0, "log10_of_the_rate_per_second": {"r²SCAN": 7.4, "HSE06": 7.0, "DD-PBE0": 6.9, "HISS": 6.0, "HSE06, relaxed": 6.9}, "range_in_decades": 1.4, "H's_rate_over_D's": 1.0}, "400 °C": {"prefactor_THz": 14.0, "log10_of_the_rate_per_second": {"r²SCAN": 8.7, "HSE06": 8.3, "DD-PBE0": 8.3, "HISS": 7.6, "HSE06, relaxed": 8.3}, "range_in_decades": 1.1, "H's_rate_over_D's": 1.1}}}]}], "note_on_the_runs": "A run of rough relaxations has up to four, with the time of all and the steps of the longest.", "run_times": ["rough r²SCAN relaxations of a search, in our DFT code, 17 runs (181 atoms): 68 to 726 s each on 8 vCPUs (AMD EPYC).", "rough r²SCAN bands, with their saddles and descents, in our DFT code, 98 runs (181 atoms): 110 to 3,076 s each on 8 vCPUs (AMD EPYC, Intel Xeon).", "r²SCAN saddle search and single point, in our DFT code, 6 runs (181 atoms): 230 to 1,583 s each on 8 vCPUs (AMD EPYC, Intel Xeon).", "single points in HSE06, DD-PBE0, HISS, with the search for lower states, in our DFT code, 4 runs (181 atoms): 64 to 74 s each on one H100.", "HSE06 saddle search and single point, in our DFT code, 3 runs (181 atoms): 31 to 46 s each on one H100.", "r²SCAN relaxation and single point, in our DFT code, 5 runs (181 atoms): 199 to 543 s each on 8 vCPUs (AMD EPYC, Intel Xeon).", "single points in HSE06, DD-PBE0, HISS, with the search for lower states, in our DFT code, 6 runs (181 atoms): 814 to 2,201 s each on 16 vCPUs (AMD EPYC, Intel Xeon).", "HSE06 relaxation and single point, in our DFT code, 4 runs (181 atoms): 465 to 1,000 s each on 16 vCPUs (AMD EPYC, Intel Xeon).", "the whole cell's rough r²SCAN force constants, by finite differences, in our DFT code, 4 runs (181 atoms): 16,436 to 18,296 s each on 4 vCPUs (AMD EPYC).", "HSE06 saddle search and single point, in our DFT code, 2 runs (181 atoms): 901 to 920 s each on 16 vCPUs (AMD EPYC, Intel Xeon).", "the whole cell's rough r²SCAN force constants, by finite differences, in our DFT code, 5 runs (181 atoms): 238 to 298 s each on one H100.", "HSE06 relaxation and single point, in our DFT code (181 atoms): 33 s on one H100.", "single points in r²SCAN, HSE06, DD-PBE0, HISS, with the search for lower states, in our DFT code, 3 runs (181 atoms): 42 to 44 s each on one H100."]}